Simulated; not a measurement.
{"formula": "Nb15MoO41", "space_group": "C2", "property": "magnetic moments under pressure", "method": {"name": "r²SCAN, from cells of slightly less and more volume with the shape and atoms relaxed, at 0 K", "program": "dft", "known_error": "In our tests of r²SCAN on three strongly magnetic metals, the net moment's fall with pressure was within 12% of the measured one in two of them, but three times too small in YFe₂, and in 29 crystals whose d ln m/d ln V was 1 or more, another meta-GGA found no magnetic order in half, and typically differed by a factor of two in the rest."}, "notes": ["The remaining notes are on the crystal's structure and ground state.", "Without a U, r²SCAN can turn an insulating oxide or halide with moments into a metal.", "r²SCAN can give a metal moments that are too large, or that the real one lacks, and can choose the wrong order."], "caution": "Some of these results are doubtful; see the notes after them.", "values": {"log_moment_slope_with_log_volume": null, "hydrostatic_bulk_modulus_GPa": 170}, "structure": {"cell": {"a": 22.409, "b": 3.837, "c": 20.352, "beta": 114.57}, "sites": [["Nb", "2a", 0, 0, 0], ["Nb", "4c", 0.0029, 0.9735, 0.269], ["Nb", "4c", 0.0992, 0.4772, 0.686], ["Nb", "4c", 0.1341, 0.9367, 0.1941], ["Nb", "4c", 0.1309, 0.9723, 0.9248], ["Nb", "4c", 0.1391, 0.9635, 0.4635], ["Nb", "4c", 0.2295, 0.468, 0.61], ["Nb", "4c", 0.2351, 0.4717, 0.8807], ["Mo", "2b", 0, 0.2198, 0.5], ["O", "2a", 0, 0.4807, 0], ["O", "4c", 0.0131, 0.4728, 0.7175], ["O", "4c", 0.0196, 0.4713, 0.5787], ["O", "4c", 0.0676, 0.966, 0.0992], ["O", "4c", 0.0686, 0.9689, 0.2388], ["O", "4c", 0.0682, 0.972, 0.8244], ["O", "4c", 0.0701, 0.9709, 0.5119], ["O", "4c", 0.0697, 0.9757, 0.9619], ["O", "4c", 0.0702, 0.9695, 0.3754], ["O", "4c", 0.0744, 0.9736, 0.6856], ["O", "4c", 0.1384, 0.4605, 0.2018], ["O", "4c", 0.1505, 0.4683, 0.4927], ["O", "4c", 0.1507, 0.4721, 0.9172], ["O", "4c", 0.1554, 0.4719, 0.6412], ["O", "4c", 0.1584, 0.4724, 0.78], ["O", "4c", 0.2056, 0.9718, 0.0218], ["O", "4c", 0.2055, 0.9678, 0.159], ["O", "4c", 0.2077, 0.9704, 0.4349], ["O", "4c", 0.2084, 0.9659, 0.2994], ["O", "4c", 0.2107, 0.9688, 0.583], ["O", "4c", 0.2128, 0.9718, 0.8849]], "relaxed_in": "r²SCAN", "starting_structure": "a guess, made by putting other elements into another crystal's structure, and relaxing or resizing it with learned potentials"}, "ground_state": {"method": "r²SCAN", "program": "dft", "energy_above_hull_meV_per_atom": 23, "magnetic_order": "ferromagnetic", "kind_of_order_is_decided_in_this_method": false}, "notes_on_the_results": {"notes": ["With 2% less and more volume (steps of 0.02 in ln V), and the shape and atoms relaxed, in the same magnetic order, the pressure changes by +3.55 and −3.27 GPa, which is a bulk modulus of 170 GPa. Each 1% of volume changes a by 0.37%, b by 0.27% and c by 0.36%, and the angles too.", "The moments are too weak for a slope, at 0.026 μB per atom. From the squeezed cell to the stretched one, the integral of the spin density's size is 0.026, 0.026 and 0.026 μB per atom.", "Its elastic constants didn't settle whether the structure is mechanically stable, and these results are for it with its symmetry kept.", "The remaining notes are on the crystal's structure and ground state.", "The magnetic order is undecided, since a rougher run with opposed spins, which are slight within the atomic spheres, ended near or below parallel spins and wasn't followed up.", "The ground state's Fermi level lies about 0.3 eV below a gap of about 2.1 eV, with 1 hole between them for every 57 atoms. A functional without exact exchange, or a high symmetry, can spread out a carrier that the real crystal traps."]}, "run_times": {"this_property": ["r²SCAN relaxation in a fixed cell, 9 runs (57 atoms, 216 k-points, spin-polarised): from 9.8 min (11 steps) to 21 min (9 steps) on 16 vCPUs (AMD EPYC), summing to 2.2 h."]}}